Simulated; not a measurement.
{"formula": "Bi2Sb2Te3Se3", "space_group": "R3m", "property": "dielectric response", "method": {"name": "r²SCAN perturbation theory for the field, and r²SCAN+rVV10 finite displacements for the vibrations, at 0 K", "program": "dft", "known_error": "In our tests of r²SCAN on salts of Pb or Bi, without spin–orbit coupling, the static permittivity was typically 17% from the measured one and up to 68% (12 crystals), and the electronic permittivity was typically 26% too low where it was over 10 (6 crystals)."}, "notes": ["r²SCAN can greatly overstate the polar distortion of a salt of Pb or Bi, and the frequencies and the static permittivity may then be well off.", "The indices and the reflectance, at normal incidence, hold well below the gap and above the vibrations, and the polarisability is by Clausius and Mossotti's relation. A single permittivity is a mean over directions, and the single index and the reflectance follow from the mean electronic permittivity. The principal indices are listed lowest first, and the birefringence is their spread.", "Tensors have x along a and y in the plane of a and b, and a Born tensor is that of the atom at its site's listed position, with a row for each direction of the field. An element's sites are numbered in the structure's order.", "The listed frequencies are harmonic, at Γ and transverse, with each degenerate set given once. Stability away from Γ wasn't calculated.", "The static permittivity is for a cell that keeps its shape, so it leaves out any part from a piezoelectric strain.", "The remaining notes are on the crystal's structure and ground state.", "The ground state's two gaps alone don't show whether spin–orbit coupling has inverted the bands.", "Without spin–orbit coupling, the gap in r²SCAN+rVV10 of a compound of Pb, Bi or Po can be far wider than the real one, as it is in PbTe and Bi₂Te₃.", "With spin–orbit coupling a gap in r²SCAN+rVV10 is usually too narrow, unless the bands are inverted, so it needn't be nearer the real one than the gap without."], "caution": "Some of these results are doubtful; see the notes after them.", "values": {"static_permittivity": 80.0, "electronic_permittivity": 22.7, "ionic_permittivity": 57.4, "refractive_index": 4.76, "principal_refractive_indices": [3.962, 5.113, 5.113], "birefringence": 1.151, "reflectance_below_the_gap": 0.426, "electronic_polarisability_Å3_per_formula_unit": 65.0, "static_permittivity_tensor": [[110, 0, 0], [0, 110, 0], [0, 0, 19.8]], "electronic_permittivity_tensor": [[26.1, 0, 0], [0, 26.1, 0], [0, 0, 15.7]], "born_charges_e": [{"site": "Bi1", "mean": 5.98, "tensor": [[7.51, 0, 0], [0, 7.51, 0], [0, 0, 2.92]]}, {"site": "Bi2", "mean": 5.46, "tensor": [[6.76, 0, 0], [0, 6.76, 0], [0, 0, 2.88]]}, {"site": "Sb1", "mean": 5.58, "tensor": [[7.17, 0, 0], [0, 7.17, 0], [0, 0, 2.39]]}, {"site": "Sb2", "mean": 5.32, "tensor": [[6.71, 0, 0], [0, 6.71, 0], [0, 0, 2.53]]}, {"site": "Te1", "mean": -3.11, "tensor": [[-3.94, 0, 0], [0, -3.94, 0], [0, 0, -1.46]]}, {"site": "Te2", "mean": -2.7, "tensor": [[-3.83, 0, 0], [0, -3.83, 0], [0, 0, -0.46]]}, {"site": "Te3", "mean": -2.31, "tensor": [[-3.33, 0, 0], [0, -3.33, 0], [0, 0, -0.29]]}, {"site": "Se1", "mean": -5.21, "tensor": [[-5.96, 0, 0], [0, -5.96, 0], [0, 0, -3.7]]}, {"site": "Se2", "mean": -3.71, "tensor": [[-4.92, 0, 0], [0, -4.92, 0], [0, 0, -1.28]]}, {"site": "Se3", "mean": -5.3, "tensor": [[-6.17, 0, 0], [0, -6.17, 0], [0, 0, -3.55]]}], "infrared_active_frequencies_cm-1": [15, 26, 39, 41, 62, 70, 73, 88, 113, 120, 123, 133, 138, 144, 156, 168, 181, 185], "permittivity_that_each_adds": [0.21, 0.01, 0.51, 0.03, 0.0, 0.04, 54.0, 0.94, 0.25, 0.01, 0.01, 0.05, 0.61, 0.25, 0.33, 0.06, 0.08, 0.0], "other_optical_frequencies_cm-1": [], "highest_polar_longitudinal_frequency_cm-1": 185}, "structure": {"cell": {"a": 4.212, "c": 60.521}, "sites": [["Bi", "3a", 0, 0, 0], ["Bi", "3a", 0, 0, 0.4959], ["Sb", "3a", 0, 0, 0.1018], ["Sb", "3a", 0, 0, 0.6058], ["Te", "3a", 0, 0, 0.1924], ["Te", "3a", 0, 0, 0.4069], ["Te", "3a", 0, 0, 0.9106], ["Se", "3a", 0, 0, 0.3023], ["Se", "3a", 0, 0, 0.6919], ["Se", "3a", 0, 0, 0.7984]], "relaxed_in": "r²SCAN+rVV10", "starting_structure": "a calculated one from the Materials Project"}, "ground_state": {"method": "r²SCAN+rVV10", "program": "dft", "energy_above_hull_meV_per_atom": 2, "magnetic_order": "none"}, "notes_on_the_results": {"notes": ["The least direct gap is only 0.40 eV in r²SCAN+rVV10, whose gaps are usually too narrow, and spin–orbit coupling is left out, so the electronic permittivity and the figures that follow from it may be far off.", "Of the 57.4 that the ions add to the mean permittivity, 54.0 comes from the vibration at 73 cm⁻¹ (kinetic energy 45% Se, 26% Sb, 18% Bi and 11% Te). The lowest vibration that adds 0.1 or more is at 15 cm⁻¹ (38% Bi, 25% Te, 23% Sb and 14% Se), and adds 0.21. The polar vibrations' mean frequency, weighted by what each adds and taken over inverse squares, is 70 cm⁻¹.", "The lowest optical vibration's kinetic energy is 38% Bi, 25% Te, 23% Sb and 14% Se, and the highest one's 58% Sb, 29% Te and 12% Se.", "The lowest frequency is too near zero to tell whether the crystal would distort, since for such a vibration a real one under 20 cm⁻¹ can't be told from an imaginary one.", "Spin–orbit coupling more than halves the gap in r²SCAN+rVV10, so these values, which leave it out, may be far off."]}, "run_times": {"this_property": ["r²SCAN+rVV10 finite-difference Γ-point phonons with their ground state (10 atoms, 169 k-points): 3.9 min on 16 vCPUs (Intel Xeon).", "r²SCAN DFPT permittivity and Born charges with their ground state (10 atoms, 169 k-points, further k-points of its own for the field's response): 7.4 min on 4 vCPUs (Intel Xeon 6975P-C).", "Together these used 92 vCPU-minutes."]}}